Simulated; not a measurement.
{"formula": "Sr2SnTe3", "space_group": "Immm", "property": "Seebeck coefficient against doping and temperature", "of": {"carriers": "holes"}, "method": {"name": "Boltzmann equation at a constant relaxation time, on HSE06's bands with spin–orbit coupling, as our own script fitted them to its levels and r²SCAN's", "program": "The DFT code and BoltzTraP2 26.3.1", "known_error": "In our only tests with gaps over 1 eV in r²SCAN, on three oxides and TiCoSb, whose gaps reach 2.2 eV, it fell short of all 14 measured coefficients, typically by a third."}, "notes": ["BoltzTraP2 interpolated the bands from 650 k-points that symmetry leaves distinct, and misses further points near the edges by about 1 meV.", "Each mass is that of one parabolic band with as many holes and the same conductivity or Seebeck coefficient.", "While one sign of carrier conducts, the coefficient depends on how the relaxation time changes with energy, and not on its length. The second set of values has scattering in proportion to the density of states, which in doped crystals missed measurements by more, nearly always falling short, and sometimes had the wrong sign.", "The highest power factor is sought among the dopings of 10¹⁷ to 10²¹ per cm³ that give the coefficient the carriers' own sign, and leave the Fermi level within 0.5 eV of the gap.", "Doping only moves the Fermi level in the static crystal's bands, which is crude at 10²¹ per cm³. Phonon drag and polarons are left out, and whether the crystal can be so doped or so heated isn't calculated.", "The remaining notes are on the crystal's structure and ground state.", "The gap in r²SCAN+rVV10 is typically 20 to 30% too narrow, by our tests."], "caution": "Some of these results are doubtful; see the notes after them.", "values": {"net_doping_per_cm3": [1e+18, 1e+19, 1e+20, 1e+21], "seebeck_coefficient_microvolt_per_K": {"300 K": [628, 430, 236, 40], "600 K": [679, 481, 282, 74], "900 K": [702, 504, 304, 99]}, "seebeck_coefficient_with_scattering_by_density_of_states_microvolt_per_K": {"300 K": [596, 399, 217, 50], "600 K": [675, 477, 279, 64], "900 K": [692, 496, 296, 81]}, "seebeck_coefficient_by_axis_microvolt_per_K": {"a": {"300 K": [598, 400, 201, 53], "600 K": [678, 480, 285, 143], "900 K": [753, 555, 360, 194]}, "b": {"300 K": [631, 433, 239, 39], "600 K": [680, 481, 282, 70], "900 K": [699, 501, 301, 92]}, "c": {"300 K": [562, 365, 172, 51], "600 K": [663, 465, 274, 159], "900 K": [752, 554, 361, 202]}}, "conductivity_over_relaxation_time_1e18_per_ohm_m_s": {"300 K": [0.075, 0.75, 7.5, 70], "600 K": [0.071, 0.71, 7.1, 62], "900 K": [0.064, 0.64, 6.3, 53]}, "conductivity_over_relaxation_time_by_axis_1e18_per_ohm_m_s": {"a": {"300 K": [0.0066, 0.066, 0.63, 3.7], "600 K": [0.0052, 0.052, 0.51, 4.6], "900 K": [0.0053, 0.053, 0.52, 5.6]}, "b": {"300 K": [0.21, 2.1, 21, 200], "600 K": [0.2, 2.0, 20, 180], "900 K": [0.18, 1.8, 18, 150]}, "c": {"300 K": [0.0083, 0.081, 0.7, 3.1], "600 K": [0.0053, 0.053, 0.5, 4.3], "900 K": [0.0052, 0.052, 0.51, 5.5]}}, "undoped_seebeck_coefficient_microvolt_per_K": {"900 K": -391}, "undoped_seebeck_coefficient_with_scattering_by_density_of_states_microvolt_per_K": {"900 K": -733}, "undoped_seebeck_coefficient_by_axis_microvolt_per_K": {"a": {"900 K": -336}, "b": {"900 K": -403}, "c": {"900 K": 616}}, "undoped_conductivity_over_relaxation_time_1e18_per_ohm_m_s": {"900 K": 0.0025}, "undoped_conductivity_over_relaxation_time_by_axis_1e18_per_ohm_m_s": {"a": {"900 K": 0.0002}, "b": {"900 K": 0.0071}, "c": {"900 K": 7.7e-05}}, "undoped_carriers_of_each_sign_per_cm3": {"900 K": 1.1e+16}, "fermi_level_below_the_valence_band_top_eV": {"300 K": [-0.12, -0.06, 0.0, 0.14], "600 K": [-0.3, -0.18, -0.05, 0.13], "900 K": [-0.49, -0.31, -0.12, 0.11]}, "conductivity_mass_in_electron_masses": {"300 K": [0.38, 0.38, 0.38, 0.4], "600 K": [0.39, 0.39, 0.4, 0.45], "900 K": [0.44, 0.44, 0.45, 0.53]}, "seebeck_mass_in_electron_masses": {"300 K": [2.8, 2.8, 2.8, 1.3], "600 K": [2.1, 2.1, 2.0, 1.3], "900 K": [1.7, 1.7, 1.6, 1.2]}, "highest_power_factor_over_relaxation_time_1e10_W_per_m_K2_s": {"300 K": 49, "600 K": 71, "900 K": 80}, "doping_at_that_power_factor_per_cm3": {"300 K": 3e+20, "600 K": 3e+20, "900 K": 4e+20}, "seebeck_coefficient_at_that_power_factor_microvolt_per_K": {"300 K": 160, "600 K": 183, "900 K": 189}, "gap_of_these_bands_eV": 1.56}, "structure": {"cell": {"a": 4.647, "b": 6.563, "c": 13.991}, "sites": [["Sr", "4i", 0, 0, 0.333], ["Sn", "2a", 0, 0, 0], ["Te", "2d", 0.5, 0, 0.5], ["Te", "4j", 0.5, 0, 0.1608]], "relaxed_in": "r²SCAN+rVV10", "starting_structure": "a calculated one from the Alexandria database"}, "ground_state": {"method": "r²SCAN+rVV10", "program": "dft", "energy_above_hull_meV_per_atom": 38, "magnetic_order": "none"}, "notes_on_the_results": {"notes": ["The bands are r²SCAN's, corrected by a fit to HSE06's own levels at 42 k-points. Near the edges the fit misses a point that is left out of it by about 2 meV, on average.", "The bands have a gap of 1.56 eV, against a gap of 1.31 eV in r²SCAN with spin–orbit coupling.", "Within 0.3 eV of their top, the valence bands have maxima at the zone-boundary point k = (0, 0.5, 0.5) (2 valleys), at a point near k = (0.2, 0, 0.01) (2 valleys, 0.21 eV lower) and at a point near k = (0, 0, 0.45) (2 valleys, 0.27 eV lower). Here k is in the reciprocal axes of the conventional cell. Valleys with a barrier of under 15 meV between them count as one.", "The undoped values hang on the gap, and the coefficient above all on the assumption that electrons and holes have the same relaxation time. At 900 K they hold only for a perfect crystal, since a real one's defects can outnumber so few carriers. At 900 K the coefficient can be tens of μV/K off, since the sums count no state over 18 kT from the Fermi level. At 300 and 600 K the gap is too wide for the sums to give them.", "The values without an axis are for grains of all orientations side by side. It can conduct under 5% as well along a and along c as it does at best, so the coefficient there is of little use."]}, "run_times": {"this_property": ["r²SCAN single point, 2 runs (6 atoms): 6 s (48 k-points) and 11 s (200 k-points) on 4 vCPUs (AMD EPYC).", "r²SCAN single point with band energies, 4 runs (6 atoms, 48 k-points): from 9 s (bands at 30 k-points) to 18 s (bands at 80 k-points) on 4 vCPUs (AMD EPYC), summing to 50 s.", "r²SCAN+SOC single point with band energies, 6 runs (6 atoms, 48 k-points): from 17 s (bands at 40 k-points) to 36 s (bands at 131 k-points) on 16 vCPUs (Intel Xeon), summing to 2.9 min.", "r²SCAN+SOC single point with band energies (6 atoms, 48 k-points, bands at 11 k-points): 25 s on 4 vCPUs (Intel Xeon).", "Gaussian-process model of a hybrid's correction to the bands, 3 runs: 2 s each on 4 vCPUs (Intel Xeon), summing to 6 s.", "HSE06+SOC single point with band energies, 2 runs (6 atoms, 32 k-points, light settings): 62 s (bands at 18 k-points) and 2.3 min (bands at 13 k-points) on 16 vCPUs (Intel Xeon).", "BoltzTraP2, band interpolation and Boltzmann transport (6 atoms, 6 bands, 650 irreducible k-points): 28 s on 4 vCPUs (Intel Xeon).", "BoltzTraP2, band interpolation and search for valleys (6 atoms, 6 bands, 650 irreducible k-points): 18 s on 4 vCPUs (Intel Xeon).", "Together these used 1.8 vCPU-hours."]}}